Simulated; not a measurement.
{"formula": "EuIn2Sn", "space_group": "P4/mmm", "property": "relaxed structure and formation energy", "method": {"name": "r²SCAN", "program": "dft", "known_error": "On alloys and other crystals with few anions or none in our tests, it missed measured formation enthalpies by 0.05 eV per atom and volumes by 1.5% on average. Its competing phases and elements may have used any of our builds. Put on one zero, their energies agreed within 0.13 meV per atom in nine of ten, but about one magnetic run in fifty ended in another state."}, "notes": ["A learned potential took the relaxation's first steps, and DFT finished it. No distortion of lower symmetry was looked for, except any that an order of spins or orbitals brings, so the crystal may be unstable against one.", "The values with spin–orbit coupling rest on a further run, with no atom moved and the spins started along c. All the others leave it out.", "The hull is built from a list of measured and predicted phases of these elements, in the same method. Most of those were relaxed by a learned potential and then loosely by DFT, which in a few left the potential's cell as it was.", "The states at the Fermi level are averaged over about 0.1 eV.", "Our list of phases has no other structure of this formula, so none was compared.", "So a metal's formation energy can be about 0.1 eV too high for each Sn atom, as our fit to measured intermetallics also finds, with a wide scatter. That changes its energy above the hull only where elemental Sn is a competing phase.", "r²SCAN can choose the wrong magnetic order in a metal."], "caution": "Some of these results are doubtful; see the notes after them.", "structure": {"cell": {"a": 4.648, "c": 4.872}, "sites": [["Eu", "1a", 0, 0, 0], ["In", "2e", 0, 0.5, 0.5], ["Sn", "1c", 0.5, 0.5, 0]], "relaxed_in": "r²SCAN", "before_relaxation": {"source": "a calculated one from the Alexandria database", "space_group": "P4/mmm", "cell": {"a": 4.69, "c": 4.875}, "sites": [["Eu", "1a", 0, 0, 0], ["In", "2e", 0, 0.5, 0.5], ["Sn", "1c", 0.5, 0.5, 0]]}}, "values": {"formation_energy_eV_per_atom": -0.503, "energy_above_hull_meV_per_atom": 0, "cohesive_energy_eV_per_atom": 3.06, "band_gap_eV": 0.0, "states_at_fermi_level_per_eV_per_atom": 0.58, "unenhanced_sommerfeld_coefficient_mJ_per_K2_per_mol_of_atoms": 1.36, "density_g_per_cm3": 7.89, "volume_Å3_per_atom": 26.31, "magnetic_order": "antiferromagnetic", "kind_of_order_is_decided_in_this_method": true, "net_moment_μB_per_formula_unit": 0.0, "formation_energy_with_spin_orbit_eV_per_atom": -0.51, "band_gap_with_spin_orbit_eV": 0.0, "states_at_fermi_level_with_spin_orbit_per_eV_per_atom": 0.62, "dimensions_of_bonding": 3, "is_polar": false, "nearest_neighbours_Å": {"Eu–Sn": 3.29, "In–In": 3.29}, "neighbours": {"Eu": "4 Sn at 3.29 Å and 8 In at 3.37 Å [cuboctahedron]", "In": "4 In at 3.29 Å, 4 Eu at 3.37 Å and 4 Sn at 3.37 Å [cuboctahedron]", "Sn": "4 Eu at 3.29 Å and 8 In at 3.37 Å [cuboctahedron]"}, "lowest_mixture_of_other_formulas": [{"formula": "Eu2In3Sn3", "space_group": "Pmmm", "share_of_atoms": 0.667, "formation_energy_eV_per_atom": -0.495, "structure_is_by_analogy": true}, {"formula": "EuIn4", "space_group": "C2/m", "share_of_atoms": 0.208, "formation_energy_eV_per_atom": -0.405, "structure_is_from": "the Materials Project"}, {"formula": "EuIn2", "space_group": "P6_3/mmc", "share_of_atoms": 0.125, "formation_energy_eV_per_atom": -0.647, "structure_is_from": "the Materials Project"}], "energy_above_that_mixture_meV_per_atom": -7}, "notes_on_the_results": {"notes": ["The formation energy is relative to distorted bcc Eu (antiferromagnetic in r²SCAN), tetragonal In and grey Sn.", "The relaxed crystal is itself among the listed phases, one from Alexandria.", "In its magnetic order, a distortion strains the crystal by up to 0.4%, which is averaged out in the structure that is given."]}, "run_times": {"relaxation_and_ground_state": ["The learned potential PET-OMat, first guess at the structure, which DFT may not use (4 atoms): 9 s on 4 vCPUs (AMD EPYC).", "r²SCAN single point, 8 runs (spin-polarised): from 8 s (4 atoms, 5×5×5 k-mesh) to 24 s (8 atoms, 144 k-points, light settings) on 4 vCPUs (Intel Xeon), summing to 2.2 min.", "r²SCAN single point (8 atoms, 448 k-points, spin-polarised): 14 s on 16 vCPUs (Intel Xeon).", "r²SCAN relaxation (4 atoms, 360 k-points, spin-polarised, 5 steps): 30 s on 4 vCPUs (Intel Xeon).", "r²SCAN relaxation, 2 runs (spin-polarised, 4 steps): 11 s (4 atoms, 2,016 k-points) and 17 s (8 atoms, 448 k-points) on 16 vCPUs.", "r²SCAN single point with band energies (8 atoms, 448 k-points, bands at 189 k-points, spin-polarised): 28 s on 16 vCPUs (Intel Xeon).", "r²SCAN single point with density of states (8 atoms, 90 k-points, 720-point k-mesh for the density of states, spin-polarised): 9 s on 16 vCPUs (AMD EPYC).", "r²SCAN+SOC single point with density of states (8 atoms, 90 k-points, 720-point k-mesh for the density of states): 73 s on 16 vCPUs (Intel Xeon).", "Together these used 52 vCPU-minutes."]}}